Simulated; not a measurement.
{"material": "amorphous Ta₅₆Ti₄₄ oxide", "family": "optical oxide films and glasses", "design": {"base": "Ta", "second": "Ti", "second_percent": 44, "third": null, "third_percent": 0, "fourth": null, "fourth_percent": 0}, "nominal_atomic_percent": {"O": 69.51, "Ta": 17.07, "Ti": 13.41}, "method": "One cell of this glass, which learned potentials quenched from the melt and DFT then relaxed. One cell's values scatter about the glass's. Springs kept the hot anions from pairing. So fast a quench leaves more disorder than a real glass has, and the composition may really crystallise or unmix. VASP then calculated the cells in r²SCAN+rVV10 at one k-point, without spin. A learned potential proposes how the ions follow a strain or a field, and directions in which it slides are pinned. That can leave one cell's modulus a fifth too high. The moduli are Voigt's averages, an upper bound. Neighbours are counted within 1.32 times the cation's usual distance to its three nearest anions, and their means are over the cations. The mean bond length averages each kind of bond's median. The formation energy is from the elements' crystals and molecules, with no correction. The electrons' responses are plain r²SCAN's. The spectrum is of independent electrons on a finer mesh, with the empty bands raised by HSE06's shift. Tauc's line is fitted where α is 30,000 to 200,000 per cm, and no gap is given where it ends well below the cells' lowest transitions. The index is at 633 nm, from ε∞ in a finite field, with that spectrum's dispersion.", "check_against_measurements": {"summary": "Against measurements on dense films and bulk glasses of oxides and oxynitrides, this method's mean error, and its root-mean-square error in a change, were: density 1% low and 5% (45 cases); Young's modulus 18% low and 21% (29 cases); index 1% high and 3% (34 cases); dielectric constant κ 3% low and 37% (76 cases); Tauc gap 13% low and 23% (31 cases, and 1 with no value). Over amorphous materials of all sorts, they were 1% high and 2% for 50 bond lengths, and 1% high and 13% for 53 coordination numbers. No formation energy or thermal conductivity was compared.", "properties": {"density": {"bar": "met", "least_change_taken_as_resolved": "12%"}, "Young's modulus": {"bar": "missed, with an error in a change of 21% (23% among films), against a bar of 11% and 64% for predicting no change", "least_change_taken_as_resolved": "26%"}, "refractive index": {"bar": "missed, with an error in a change of 4.1% among films, against a bar of 3.5% and 19% for predicting no change", "least_change_taken_as_resolved": "7%"}, "dielectric constant κ": {"bar": "missed, with an error in a change of 37% (45% among films), against a bar of 15% and 90% for predicting no change", "least_change_taken_as_resolved": "57%"}, "Tauc gap": {"bar": "missed, with an error in a change of 23%, against a bar of 9% and 39% for predicting no change", "least_change_taken_as_resolved": "26%"}, "mean bond length": {"bar": "missed, with an error in a change of 2.7% among films, against a bar of 2% and 22% for predicting no change", "least_change_taken_as_resolved": "4%"}, "mean coordination number": {"bar": "missed, with an error in a change of 13% (15% among films), against a bar of 10% and 69% for predicting no change", "least_change_taken_as_resolved": "17%"}}}, "atoms_in_the_cell": {"O": 71, "Ta": 18, "Ti": 13}, "density_g_per_cm3": 6.216, "youngs_modulus_gpa": 81.125, "mean_coordination": 5.387, "mean_bond_length_angstrom": 1.919, "formation_energy_ev_per_atom": -3.117, "static_dielectric_constant": 23.674, "refractive_index": 2.189, "tauc_gap_ev": 4.383, "bulk_modulus_gpa": 63.623, "shear_modulus_gpa": 31.505, "electronic_dielectric_constant": 4.566, "hse06_gap_between_levels_at_gamma_ev": 4.401, "failures": [], "structure_from_the_learned_potential": {"cubic_cell_side_angstrom": 11.031, "positions_angstrom": {"O": [[1.761, 0.452, 9.096], [3.421, 7.649, 4.811], [0.01, 6.167, 5.922], [4.894, 7.072, 8.007], [9.509, 5.477, 3.174], [9.151, 2.482, 3.162], [10.482, 7.449, 1.895], [7.091, 4.166, 3.86], [3.487, 7.999, 10.124], [2.305, 6.351, 6.786], [4.623, 8.182, 2.34], [0.847, 9.271, 10.237], [1.43, 3.886, 7.229], [5.245, 4.409, 10.298], [6.971, 6.699, 3.16], [8.252, 4.398, 6.008], [2.754, 1.875, 6.63], [7.59, 7.83, 6.985], [10.287, 10.881, 2.714], [9.125, 8.246, 9.949], [6.314, 7.759, 10.157], [1.822, 1.459, 1.707], [4.803, 3.393, 5.271], [5.491, 9.587, 7.23], [4.692, 5.584, 3.175], [10.132, 8.497, 7.12], [4.913, 6.39, 0.642], [0.556, 6.891, 8.738], [4.918, 10.702, 2.661], [8.402, 3.28, 9.816], [8.051, 8.435, 1.45], [10.03, 4.556, 8.34], [0.199, 1.63, 7.204], [7.403, 5.444, 0.851], [10.075, 2.315, 0.591], [3.779, 1.804, 3.365], [4.252, 10.629, 9.297], [3.293, 3.814, 1.047], [10.568, 3.494, 5.162], [10.029, 10.556, 8.599], [6.052, 9.823, 0.468], [6.203, 1.158, 4.475], [10.364, 5.245, 0.258], [4.451, 1.307, 0.879], [2.857, 5.479, 9.373], [5.857, 3.19, 1.748], [2.323, 8.869, 8.06], [10.196, 10.665, 5.582], [2.001, 6.205, 0.837], [0.801, 3.093, 9.706], [3.261, 9.856, 0.575], [6.147, 8.913, 4.653], [6.269, 3.924, 7.489], [4.151, 10.813, 5.216], [9.063, 8.358, 4.286], [8.921, 10.867, 0.277], [6.078, 1.642, 9.691], [7.395, 0.93, 1.941], [5.696, 6.222, 5.545], [1.345, 6.293, 3.501], [1.111, 1.154, 4.618], [7.915, 10.533, 6.396], [7.551, 5.604, 8.934], [0.843, 8.81, 4.963], [2.172, 3.59, 4.327], [2.048, 10.111, 3.106], [3.492, 2.533, 9.366], [8.481, 2.065, 7.494], [0.788, 3.978, 2.171], [7.103, 9.951, 9.074], [5.433, 1.102, 6.923]], "Ta": [[0.474, 10.56, 4.131], [3.164, 0.108, 1.989], [6.216, 4.966, 2.33], [1.92, 2.18, 8.433], [3.09, 7.101, 8.388], [7.851, 9.456, 10.858], [9.251, 1.154, 1.801], [10.666, 8.601, 8.989], [8.114, 3.928, 8.008], [8.793, 7.345, 2.783], [9.661, 0.613, 7.175], [5.111, 7.423, 4.049], [5.708, 1.385, 2.672], [6.215, 4.474, 5.677], [1.564, 7.134, 5.106], [0.481, 5.817, 1.805], [10.174, 3.704, 10.319], [4.769, 8.458, 0.497]], "Ti": [[2.341, 3.034, 2.485], [4.207, 1.6, 5.539], [1.194, 2.833, 5.566], [9.151, 3.992, 4.235], [8.766, 8.919, 6.055], [5.881, 10.493, 5.594], [2.522, 9.88, 9.599], [0.476, 5.475, 7.479], [6.352, 8.293, 8.153], [4.861, 2.553, 10.611], [5.704, 0.21, 8.554], [6.486, 5.811, 10.355], [3.462, 5.328, 0.062]]}}, "structure_relaxed_by_dft": {"cubic_cell_side_angstrom": 11.024, "positions_angstrom": {"O": [[1.787, 0.429, 9.09], [3.426, 7.658, 4.832], [11.008, 6.195, 5.927], [4.898, 7.043, 8.013], [9.51, 5.477, 3.152], [9.156, 2.468, 3.19], [10.479, 7.472, 1.883], [7.087, 4.194, 3.821], [3.493, 7.945, 10.137], [2.3, 6.318, 6.792], [4.64, 8.182, 2.339], [0.852, 9.248, 10.263], [1.408, 3.881, 7.236], [5.272, 4.412, 10.278], [6.953, 6.69, 3.148], [8.229, 4.363, 5.993], [2.757, 1.895, 6.642], [7.623, 7.829, 6.956], [10.279, 10.864, 2.726], [9.108, 8.214, 9.929], [6.304, 7.757, 10.156], [1.829, 1.475, 1.698], [4.788, 3.377, 5.229], [5.513, 9.556, 7.2], [4.665, 5.594, 3.185], [10.165, 8.495, 7.119], [4.963, 6.36, 0.676], [0.536, 6.859, 8.743], [4.919, 10.697, 2.652], [8.324, 3.369, 9.844], [8.03, 8.415, 1.435], [9.986, 4.543, 8.331], [0.204, 1.606, 7.207], [7.433, 5.46, 0.826], [10.019, 2.354, 0.6], [3.766, 1.805, 3.34], [4.284, 10.556, 9.289], [3.299, 3.819, 1.026], [10.565, 3.53, 5.168], [10.019, 10.54, 8.636], [6.057, 9.846, 0.449], [6.195, 1.152, 4.473], [10.383, 5.274, 0.248], [4.469, 1.316, 0.869], [2.85, 5.444, 9.383], [5.846, 3.21, 1.751], [2.306, 8.827, 8.078], [10.182, 10.661, 5.591], [2.024, 6.24, 0.865], [0.758, 3.074, 9.692], [3.264, 9.849, 0.568], [6.162, 8.904, 4.632], [6.234, 3.914, 7.454], [4.144, 10.804, 5.212], [9.072, 8.353, 4.272], [8.924, 10.86, 0.283], [6.09, 1.624, 9.674], [7.392, 0.947, 1.952], [5.706, 6.235, 5.557], [1.338, 6.3, 3.515], [1.12, 1.151, 4.629], [7.919, 10.53, 6.403], [7.523, 5.664, 8.85], [0.87, 8.823, 5.005], [2.167, 3.579, 4.325], [2.036, 10.096, 3.086], [3.49, 2.531, 9.363], [8.467, 2.049, 7.556], [0.779, 3.985, 2.166], [7.117, 9.925, 9.048], [5.432, 1.094, 6.926]], "Ta": [[0.475, 10.547, 4.146], [3.165, 0.106, 2.002], [6.185, 5.011, 2.268], [1.898, 2.174, 8.434], [3.095, 7.064, 8.39], [7.849, 9.445, 10.845], [9.249, 1.142, 1.797], [10.664, 8.589, 8.998], [8.064, 3.922, 8.004], [8.787, 7.333, 2.771], [9.64, 0.597, 7.202], [5.105, 7.41, 4.056], [5.696, 1.408, 2.661], [6.205, 4.469, 5.625], [1.567, 7.133, 5.128], [0.483, 5.837, 1.815], [10.134, 3.733, 10.308], [4.782, 8.458, 0.497]], "Ti": [[2.331, 3.047, 2.476], [4.216, 1.603, 5.573], [1.181, 2.837, 5.57], [9.135, 3.985, 4.217], [8.799, 8.922, 6.047], [5.879, 10.475, 5.555], [2.521, 9.852, 9.618], [0.429, 5.462, 7.475], [6.369, 8.265, 8.123], [4.867, 2.556, 10.584], [5.723, 0.186, 8.553], [6.51, 5.808, 10.313], [3.46, 5.351, 0.079]]}}, "run_times": ["melt and quench on the learned potential PET-MAD-S 1.6 (with VASP's single points, to correct its pressure), 6 runs (98 to 102 atoms): 7,390 to 12,454 s each on 4 vCPUs (AMD EPYC).", "r²SCAN+rVV10 relaxation in VASP, 6 runs (98 to 102 atoms): 874 to 1,801 s each on 16 vCPUs (AMD EPYC).", "r²SCAN response to a field in VASP, 4 runs (98 to 102 atoms): 1,545 to 3,071 s each on 16 vCPUs (AMD EPYC).", "r²SCAN+rVV10 force constants in VASP, 4 runs (98 to 102 atoms): 515 to 866 s each on 16 vCPUs (AMD EPYC).", "r²SCAN+rVV10 elastic constants in VASP, 6 runs (98 to 102 atoms): 950 to 1,437 s each on 16 vCPUs (AMD EPYC).", "HSE06 levels in VASP, 4 runs (98 to 102 atoms): 228 to 452 s each on 16 vCPUs (AMD EPYC, Intel Xeon).", "r²SCAN optical spectrum in VASP, 4 runs (98 to 102 atoms): 509 to 1,140 s each on 16 vCPUs (AMD EPYC, Intel Xeon).", "r²SCAN response to a field in VASP (again, by damped steps, as the Born charges had missed their sum rule) (98 atoms): 3,509 s on 16 vCPUs (AMD EPYC)."]}